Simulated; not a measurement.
{"formula": "Ca2Au3Zn6", "space_group": "P-62m", "property": "orbital make-up of the electronic states", "method": {"name": "r²SCAN, with Löwdin's projections of the states", "program": "our DFT code", "known_error": "In our tests on 61 crystals, our DFT code and VASP agreed within 0.05 eV on a centre and 1 point on a share nine times in ten, but another choice of orbitals often changes a share by 10 to 60% of itself, and typically moves a centre by 0.1 eV, or by 0.3 for an early metal's d and 0.7 for a metal's p."}, "notes": ["Our DFT code projects the states on free atoms' orbitals, made orthogonal by Löwdin's method, and our own script averages over energy, so counts and shares are approximate.", "A shell's centre is the mean energy of the middle 80% of its filled states, over all its element's atoms, and its marks are the means around their 10% and 90% points. Its count includes its share of the bonds, so a formally empty shell has one too.", "In our tests against measurement (in arXiv:1505.05245 and arXiv:2007.11150), r²SCAN put the d states of Zn and Cd 1.6 to 3.2 eV too high.", "Energies are from the Fermi level, and states are counted down to −12 eV, or −17 for Zn 3d. A shell may have gaps between its marks, so its centre is a mean and needn't be a level. Weight in a distant band can pull a mark far out, and the centre too.", "Densities of states are of both spins, and are converged to about 5%, except beside narrow peaks and in dips. Those at the Fermi level are averaged over about 0.1 eV, so beside a steep edge they take in its tail.", "The empty d shell of Ca is projected on for the shares, and not for the counts.", "The d shell of Ca is wide enough to take in part of the neighbours' states, so its weight at the Fermi level can be too high.", "These states are calculated without spin–orbit coupling, which would split Au 5d."], "caution": "Some of these results are doubtful; see the notes after them.", "values": {"filled_shells": {"Au 5d": {"electrons_per_atom": 9.8, "centre_eV": -5.0, "lower_mark_eV": -6.4, "upper_mark_eV": -4.2}, "Zn 3d": {"electrons_per_atom": 10.0, "centre_eV": -7.56, "lower_mark_eV": -8.1, "upper_mark_eV": -6.9}}, "states_at_the_fermi_level_per_eV_per_atom": 0.35, "mean_states_per_eV_per_atom_in_ranges_from_the_fermi_level": {"−1.5 to 0 eV": 0.33, "−0.3 to 0 eV": 0.39, "0 to 0.3 eV": 0.4, "0 to 1.5 eV": 0.38}, "shares_at_the_fermi_level_percent": {"Ca 3d": 20, "Au 5d": 4, "Zn 3d": 1, "the rest": 75}, "states_at_the_fermi_level_per_eV_per_atom_of_its_element": {"Ca 3d": 0.38, "Au 5d": 0.048, "Zn 3d": 0.005}}, "structure": {"cell": {"a": 7.795, "c": 4.023}, "sites": [["Ca", "2c", "1/3", "2/3", 0], ["Au", "3g", 0.3939, 0, 0.5], ["Zn", "3f", 0.1867, 0, 0], ["Zn", "3g", 0.7228, 0, 0.5]], "relaxed_in": "r²SCAN", "starting_structure": "a calculated one from the Alexandria database"}, "ground_state": {"method": "r²SCAN", "program": "our DFT code", "energy_above_hull_meV_per_atom": 44, "magnetic_order": "none"}, "notes_on_the_results": {"notes": ["Within 1.5 eV of the Fermi level the density of states, per eV and atom and averaged over about 0.1 eV, is highest (0.48) at +0.30 eV. Within 1.5 eV of the Fermi level it is lowest (0.25) at the lower end of that range.", "The rest of the states lies in shells that aren't named, such as most elements' outer s, or in no orbital, as between the atoms. At the Fermi level it is so large that the named shells are a poor description. Most metals' empty p shells aren't projected on, so their neighbours' counts and shares take in part of that weight."]}, "run_times": {"this_property": ["Our DFT code, r²SCAN single point with density of states, 2 runs (11 atoms, 324 k-points, 1,600-point k-mesh for the density of states): 27 to 30 s each on 16 vCPUs (AMD EPYC).", "Of these, the runs added for the analysis of the shells (methods run: r²SCAN) used 7.2 vCPU-minutes.", "Of these, the runs added for the analysis of the Fermi level (methods run: r²SCAN) used 8.0 vCPU-minutes.", "A calculation may also rest on runs that weren't added for it."]}}